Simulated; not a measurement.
{"formula": "K2UZrS4", "space_group": "P2/m", "property": "orbital make-up of the electronic states", "method": {"name": "r²SCAN, with Löwdin's projections of the states", "program": "our DFT code", "known_error": "In our tests on 61 crystals, our DFT code and VASP agreed within 0.05 eV on a centre and 1 point on a share nine times in ten, but another choice of orbitals often changes a share by 10 to 60% of itself, and typically moves a centre by 0.1 eV, or by 0.3 for an early metal's d and 0.7 for a metal's p."}, "notes": ["Our DFT code projects the states on free atoms' orbitals, made orthogonal by Löwdin's method, and our own script averages over energy, so counts and shares are approximate.", "A shell's centre is the mean energy of the middle 80% of its filled states, over all its element's atoms, and its marks are the means around their 10% and 90% points. Its count includes its share of the bonds, so a formally empty shell has one too.", "Energies are from the Fermi level, and states are counted down to −12 eV, or −17 for K 3p, U 6d, Zr 4d and S 3p. A shell may have gaps between its marks, so its centre is a mean and needn't be a level. Weight in a distant band can pull a mark far out, and the centre too.", "In reality the 5f states of U are much changed by spin–orbit coupling and by correlation, which are left out, so their figures are only a rough guide.", "Densities of states are of both spins, and are converged to about 5%, except beside narrow peaks and in dips. Those at the Fermi level are averaged over about 0.1 eV, so beside a steep edge they take in its tail.", "The empty d shell of K isn't projected on, though those of Ca, Sr and Ba are. So the other atoms' figures take in part of that weight, and can read up to about a fifth higher than they would beside one of those three.", "The rest of the states lies in shells that aren't named, such as most elements' outer s, or in no orbital, as between the atoms. Most metals' empty p shells aren't projected on, so their neighbours' counts and shares take in part of that weight.", "The d shell of U is wide enough to take in part of the neighbours' states, so its weight in the filled states and at the Fermi level can be too high.", "The remaining notes are on the crystal's structure and ground state.", "A partly filled 5f shell has several states in r²SCAN, and a calculation can end in one that is up to 0.1 eV per atom above the lowest, with another gap and another ranking of the magnetic orders. In our tests, r²SCAN's volumes for metals with moments on uranium ran from 4% too small to 7% too large.", "DFT can miss strong correlation in the 5f bands of uranium, so the real states at the Fermi level may be quite different.", "r²SCAN can give a metal moments that are too large, or that the real one lacks, and can choose the wrong order."], "caution": "The crystal's structure or ground state is in some doubt; see the notes after the results.", "structure": {"cell": {"a": 6.775, "b": 3.901, "c": 7.761, "beta": 106.75}, "sites": [["K", "1a", 0, 0, 0], ["K", "1e", 0.5, 0.5, 0], ["U", "1f", 0, 0.5, 0.5], ["Zr", "1g", 0.5, 0, 0.5], ["S", "2m", 0.2518, 0, 0.709], ["S", "2n", 0.2804, 0.5, 0.2989]], "relaxed_in": "r²SCAN", "starting_structure": "a calculated one from the Alexandria database"}, "values": {"filled_shells": {"K 3p": {"electrons_per_atom": 6.0, "centre_eV": -15.41, "lower_mark_eV": -15.7, "upper_mark_eV": -14.9}, "U 6d": {"electrons_per_atom": 2.3, "centre_eV": null, "lower_mark_eV": null, "upper_mark_eV": -1.3}, "U 5f": {"electrons_per_atom": 3.0, "centre_eV": -0.93, "lower_mark_eV": -3.5, "upper_mark_eV": -0.4}, "Zr 4d": {"electrons_per_atom": 2.8, "centre_eV": null, "lower_mark_eV": null, "upper_mark_eV": -0.2}, "S 3p": {"electrons_per_atom": 4.8, "centre_eV": -4.2, "lower_mark_eV": -5.4, "upper_mark_eV": -3.2}}, "states_at_the_fermi_level_per_eV_per_atom": 0.46, "mean_states_per_eV_per_atom_in_ranges_from_the_fermi_level": {"−1.5 to 0 eV": 0.33, "−0.3 to 0 eV": 0.37, "0 to 0.3 eV": 0.38, "0 to 1.5 eV": 0.79}, "shares_at_the_fermi_level_percent": {"Zr 4d": 44, "U 5f": 23, "U 6d": 14, "S 3p": 11, "the rest": 8}, "states_at_the_fermi_level_per_eV_per_atom_of_its_element": {"U 6d": 0.5, "U 5f": 0.84, "Zr 4d": 1.65, "S 3p": 0.1}}, "ground_state": {"method": "r²SCAN", "program": "our DFT code", "energy_above_hull_meV_per_atom": 29, "magnetic_order": "antiferromagnetic"}, "notes_on_the_results": {"notes": ["Part of U 6d lies far down, among the s bands, which pull its lower mark down to −13.9 eV, and can pull its centre too, which comes out at −5.51 eV, so neither is given as a value.", "Part of Zr 4d lies far down, among the s bands, which pull its lower mark down to −9.3 eV, and can pull its centre too, which comes out at −3.62 eV, so neither is given as a value.", "Within 1.5 eV of the Fermi level the density of states, per eV and atom and averaged over about 0.1 eV, is highest (1.33) at the upper end of that range. Unaveraged, it is under 0.002, as in a gap or a very light band, from about −2.83 to −0.98 eV.", "The remaining notes are on the crystal's structure and ground state.", "The ground state's moments on uranium are the spins alone, without the orbital moments that spin–orbit coupling brings. The real moments on uranium, and their order, may be quite different, and in many such metals they vanish."]}, "run_times": {"this_property": ["Our DFT code, r²SCAN single point with density of states (16 atoms, 135 k-points, 765-point k-mesh for the density of states, spin-polarised): 1.8 min on 16 vCPUs (Intel Xeon)."]}}